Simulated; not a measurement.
{"formula": "BiMgF5", "space_group": "C2/c", "property": "effective masses", "method": {"name": "r²SCAN without spin–orbit coupling or phonons, as the bare bands' conductivity masses, averaged over each edge's carriers at 300 K", "program": "The DFT code and BoltzTraP2 26.3.1"}, "notes": ["A carrier's mass is the harmonic mean over directions.", "The distance to the next band is the least at one k-point, among the states within 0.1 eV of the edge.", "Spin–orbit coupling on its heavy atoms can change the masses markedly.", "Coordinates of k are in the reciprocal axes of the conventional cell.", "The remaining notes are on the crystal's structure and ground state.", "Without spin–orbit coupling, the gap in r²SCAN of a compound of Pb, Bi or Po can be far wider than the real one, as it is in PbTe and Bi₂Te₃.", "With spin–orbit coupling a gap in r²SCAN is usually too narrow, so it needn't be nearer the real one than the gap without."], "caution": "Some of these results are doubtful; see the notes after them.", "structure": {"cell": {"a": 9.099, "b": 6.634, "c": 7.668, "beta": 114.81}, "sites": [["Bi", "4e", 0, 0.4455, 0.25], ["Mg", "4a", 0, 0, 0], ["F", "4e", 0, 0.0831, 0.25], ["F", "8f", 0.002, 0.3018, 0.9577], ["F", "8f", 0.2353, 0.006, 0.6182]], "relaxed_in": "r²SCAN", "starting_structure": "a calculated one from the Alexandria database"}, "values": {"electron_mass_mₑ": 1.4, "electron_masses_by_direction_mₑ": {"along b": 0.86, "normal to the bc plane": 1.9, "along c": 2.2}, "electron_density_of_states_mass_mₑ": 2.7, "effective_density_of_conduction_states_at_300_K_per_cm3": 1.1e+20, "conduction_bottom_at": "zone-boundary point k = (0.5, 0.5, 0)", "distance_to_the_next_conduction_band_eV": 0.44, "hole_mass_mₑ": 4.1, "hole_masses_by_direction_mₑ": {"at 12° from c": 2.5, "along b": 3.7, "at 12° from the normal to the bc plane": 20}, "hole_density_of_states_mass_mₑ": 5.8, "effective_density_of_valence_states_at_300_K_per_cm3": 3.5e+20, "valence_top_at": "Γ", "distance_to_the_next_valence_band_eV": 0.24}, "ground_state": {"method": "r²SCAN", "program": "dft", "energy_above_hull_meV_per_atom": 61, "magnetic_order": "none"}, "notes_on_the_results": {"notes": ["The remaining notes are on the crystal's structure and ground state.", "Learned potentials relaxed some other structures of this formula and put them higher, and DFT didn't calculate them, so one may still be lower."], "on_the_method": {"known_error": "We have no test on bands as narrow as its holes', whose masses depend strongly on the functional, and whose real carriers often hop as small polarons."}}, "run_times": {"this_property": ["r²SCAN single point with band energies, 5 runs (14 atoms, 48 k-points): from 8 s (bands at 86 k-points) to 16 s (bands at 320 k-points) on 16 vCPUs (AMD EPYC), summing to 54 s.", "BoltzTraP2, band interpolation and Boltzmann transport (14 atoms, 4 bands, 597 irreducible k-points): 11 s on 4 vCPUs (AMD EPYC).", "Together these used 15 vCPU-minutes."]}}